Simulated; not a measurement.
{"formula": "V3C2", "space_group": "R-3c", "property": "surface energy and work function", "of": {"face": "(1 0 -1 0)", "termination": "half a plane of V3C2, with V3C2 at 1.44 Å beneath it as cut"}, "method": {"name": "r²SCAN on a slab", "program": "dft", "known_error": "In our r²SCAN tests, work functions were 0.2 eV too low on average and up to 0.7 (37 faces of 16 crystals), and five elements' mean surface energies within 21% of measurement; compounds' are untested."}, "notes": ["The surface stress is rough: in our test on one face of a metal, it went from 0.8 to 1.9 N/m with the mesh and the thickness.", "The cut leaves half of one plane on each side, and a face that ends in a whole plane can have very different values.", "The cut breaks 57.5 V–V (2.81 to 2.98 Å) and 23.0 V–C (1.99 to 2.07 Å) bonds per nm², for the two new faces together.", "The slab is bare and stoichiometric. A learned potential (PET-OMat) chose its cut and starting positions, from which r²SCAN relaxed it. A reconstruction may have been missed, and no other thickness was tried."], "caution": "The crystal's structure or ground state is in some doubt; see the notes after the results.", "structure": {"cell": {"a": 5.06, "c": 13.755}, "sites": [["V", "18e", 0.321, 0, 0.25], ["C", "12c", 0, 0, 0.157]], "relaxed_in": "r²SCAN", "starting_structure": "a calculated one from the Alexandria database", "slab": {"atoms": 80, "thickness_A": 11.7, "surface_cell": {"a": 5.06, "b": 13.75, "gamma": 90.0}}}, "values": {"surface_energy_J_per_m2": 3.53, "work_function_eV": 3.68, "tensile_surface_stress_averaged_over_directions_N_per_m": 1.2, "outer_atoms_move_out_from_slab_middle_A": {"V": -0.19, "C": {"least": -0.11, "greatest": 0.05}}}, "ground_state": {"method": "r²SCAN", "program": "dft", "energy_above_hull_meV_per_atom": 53, "magnetic_order": "none"}, "notes_on_the_results": {"notes": ["Another cut of this face gives 3.64 J/m².", "The remaining notes are on the crystal's structure and ground state.", "Another structure of this formula, one built by analogy with a form of Cr₃C₂, in space group Cmcm, lies 26 meV per atom below the crystal."]}, "run_times": {"this_property": ["The learned potential PET-OMat, first guess at the structure, which DFT may not use (10 atoms): 8 s on 4 vCPUs (Intel Xeon).", "The learned potential PET-OMat, screening and relaxations of candidate slabs, 3 runs (at most 112 atoms): from 56 s (1 face) to 3.3 min (13 faces) on 16 vCPUs (AMD EPYC), summing to 5.5 min.", "r²SCAN relaxation in a fixed cell, 4 runs (cell with vacuum): from 28 s (30 atoms, 64 k-points, 6 steps) to 88 s (80 atoms, 24 k-points, 6 steps) on 16 vCPUs, summing to 4.0 min.", "r²SCAN single point, 7 runs: from 10 s (30 atoms, 121 k-points, cell with vacuum) to 1.8 min (10 atoms, 1,980 k-points) on 16 vCPUs, summing to 5.2 min.", "Together these used 3.9 vCPU-hours.", "These runs were for 4 cuts of its faces together."]}}